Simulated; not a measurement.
{"formula": "VTe2", "space_group": "R3m", "property": "band gap", "method": {"name": "HSE06, without phonons or spin–orbit coupling", "program": "dft", "known_error": "In our tests on 44 magnetic insulators of 3d metals, HSE06 missed the measured gap, mostly an edge of absorption, by 0.7 eV on average, and was usually too wide."}, "notes": ["Whether the gap is direct is judged in the zone of the magnetic cell, which is twice as large as the crystal's primitive cell and folds its bands.", "Spin–orbit coupling, which is left out, may narrow or close this gap.", "In our tests on 257 tellurides, it took 0.2 eV off the gap in the median, and up to 0.6.", "HSE06 can open a false gap in a magnetic chalcogenide, pnictide or intermetallic compound of V, Cr, Fe, Co or Ni that is really a metal, or make a real gap far too wide: in one of our tests three times the measured one.", "HSE06 with spin–orbit coupling isn't set up here for magnets.", "The remaining notes are on the crystal's structure and ground state.", "r²SCAN+rVV10 can give a metal moments that are too large, or that the real one lacks, and can choose the wrong order."], "caution": "The crystal's structure or ground state is in some doubt; see the notes after the results.", "values": {"band_gap_eV": 0.4, "gap_type": "indirect", "least_direct_gap_eV": 1.08, "band_gap_with_spin_orbit_eV": null}, "structure": {"cell": {"a": 3.613, "c": 20.772}, "sites": [["V", "3a", 0, 0, 0], ["Te", "3a", 0, 0, 0.2502], ["Te", "3a", 0, 0, 0.4168]], "relaxed_in": "r²SCAN+rVV10", "starting_structure": "a calculated one from the Open Quantum Materials Database"}, "ground_state": {"method": "r²SCAN+rVV10", "program": "dft", "energy_above_hull_meV_per_atom": 136, "band_gap_eV": 0.0, "band_gap_with_spin_orbit_eV": 0.0, "magnetic_order": "antiferromagnetic", "kind_of_order_is_decided_in_this_method": false}, "notes_on_the_results": {"notes": ["The remaining notes are on the crystal's structure and ground state.", "The crystal lies 136 meV per atom above another structure of this formula, one built by analogy with a form of MnTe₂, in space group Pa-3.", "Another structure of this formula, one from the Materials Project in space group P-3m1, lies 33 meV per atom below the crystal.", "The magnetic order is undecided, since the lowest states are too close to rank with confidence.", "The V ions lie on a symmetry axis and, by a rough count from the net moment, may have their d level partly filled, and no run started from a Jahn–Teller distortion that alternates from ion to ion. So r²SCAN+rVV10 could have missed a gap that needs such a distortion, or an order of the orbitals or charges.", "The ground state's bands, in r²SCAN+rVV10, touch or overlap only slightly, and that functional can close a real gap."]}, "run_times": {"this_property": ["HSE06 single point with band energies (6 atoms, 121 k-points, bands at 8 k-points, spin-polarised): 69 s on 16 vCPUs (AMD EPYC).", "PBEsol+U single point (6 atoms, 16 k-points, spin-polarised): 8 s on 4 vCPUs (AMD EPYC).", "PBEsol+U search for the lowest filling of the orbitals (6 atoms, 16 k-points, spin-polarised, light settings): 59 s on 4 vCPUs (AMD EPYC).", "PBEsol+U single point, 3 runs (6 atoms, 16 k-points, spin-polarised): 7 to 13 s each on 4 vCPUs (AMD EPYC), summing to 30 s.", "HSE06 single point (6 atoms, 121 k-points, spin-polarised): 35 s on 16 vCPUs (AMD EPYC).", "Together these used 34 vCPU-minutes."]}}